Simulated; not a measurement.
{"formula": "Ca4Te2SeS", "space_group": "P2/m", "property": "band gap under pressure", "method": {"name": "r²SCAN+rVV10, from cells of slightly less and more volume with the shape and atoms relaxed, at 0 K", "program": "dft", "known_error": "In our tests of r²SCAN on nine mostly stiff crystals without moments, the gap's dE/d ln V was on average 1.0 eV from the measured one and its dE/dP 7 meV per GPa, though a soft crystal's error per GPa can be many times that."}, "notes": ["The slopes leave out spin–orbit coupling, which can change them.", "The remaining notes are on the crystal's structure and ground state.", "The gap in r²SCAN+rVV10 is typically 20 to 30% too narrow, by our tests.", "With spin–orbit coupling a gap in r²SCAN+rVV10 is usually too narrow, so it needn't be nearer the real one than the gap without."], "structure": {"cell": {"a": 7.418, "b": 4.283, "c": 7.459, "beta": 109.35}, "sites": [["Ca", "2m", 0.2477, 0, 0.7303], ["Ca", "2n", 0.2614, 0.5, 0.272], ["Te", "1a", 0, 0, 0], ["Te", "1e", 0.5, 0.5, 0], ["Se", "1f", 0, 0.5, 0.5], ["S", "1g", 0.5, 0, 0.5]], "relaxed_in": "r²SCAN+rVV10", "starting_structure": "a calculated one from the Alexandria database"}, "values": {"gap_slope_with_pressure_meV_per_GPa": -63.1, "gap_slope_with_log_volume_eV": 3.08, "least_direct_gap_slope_with_log_volume_eV": 3.07, "hydrostatic_bulk_modulus_GPa": 48.8}, "ground_state": {"method": "r²SCAN+rVV10", "program": "dft", "energy_above_hull_meV_per_atom": 40, "band_gap_eV": 1.76, "band_gap_with_spin_orbit_eV": 1.52, "magnetic_order": "none"}, "notes_on_the_results": {"notes": ["With 2% less and more volume (steps of 0.02 in ln V), and the shape and atoms relaxed, the pressure changes by +1.02 and −0.94 GPa, which is a bulk modulus of 48.8 GPa. Each 1% of volume changes a by 0.34%, b by 0.34% and c by 0.33%, and the angles too.", "The r²SCAN+rVV10 gap changes by −63 meV when squeezed and by +60 meV when stretched, so dE/d ln V is 3.08 eV and dE/dP is −63.1 meV per GPa.", "The gap stays direct, so the least direct gap has nearly the same slope."]}, "run_times": {"this_property": ["r²SCAN+rVV10 relaxation in a fixed cell, 7 runs (8 atoms, 168 k-points): from 8 s (1 step) to 14 s (3 steps) on 16 vCPUs (AMD EPYC), summing to 73 s.", "r²SCAN+rVV10 single point with band energies, 3 runs (8 atoms, 48 k-points): from 14 s (bands at 46 k-points) to 17 s (bands at 60 k-points) on 4 vCPUs (AMD EPYC), summing to 47 s.", "Together these used 23 vCPU-minutes."]}}